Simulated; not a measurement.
{"formula": "Ti2NiAl", "space_group": "I4/mmm", "property": "a calculation that gave no result", "of": {"calculation": "magnetocrystalline anisotropy", "settings": {"functional": "r2SCAN", "self-consistent": false}}, "method": {"name": "magnetocrystalline anisotropy, for the crystal as relaxed in r²SCAN", "program": "dft"}, "notes": ["The remaining notes are on the crystal's structure and ground state.", "r²SCAN can give a metal moments that are too large, or that the real one lacks, and can choose the wrong order."], "structure": {"cell": {"a": 4.165, "c": 13.441}, "sites": [["Ti", "4c", 0, 0.5, 0], ["Ti", "4e", 0, 0, 0.1396], ["Ni", "4d", 0, 0.5, 0.25], ["Al", "4e", 0, 0, 0.3548]], "relaxed_in": "r²SCAN", "starting_structure": "a calculated one from the Alexandria database"}, "ground_state": {"method": "r²SCAN", "program": "dft", "energy_above_hull_meV_per_atom": 24, "magnetic_order": "antiferromagnetic"}, "notes_on_the_results": {"notes": ["The anisotropy is not settled, since the spins' response to spin–orbit coupling could not be solved."]}, "run_times": {"this_calculation": ["r²SCAN single point with force-theorem magnetic anisotropy, stopped by an error (8 atoms, 486 k-points, spin-polarised): 32 s on 16 vCPUs (AMD EPYC)."]}}